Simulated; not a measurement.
{"material": "amorphous Sb₁₀Si₉Te₈₁", "family": "chalcogenide glasses", "design": {"Ge": 0, "As": 0, "Sb": 10, "Si": 9, "Ga": 0, "chalcogens": {"Te": 100}}, "nominal_atomic_percent": {"Sb": 10, "Si": 9, "Te": 81.0}, "method": "One small cell of this glass, which a learned potential quenched from the melt. r²SCAN-D3 in the DFT code relaxed the atoms without spin, in a cell whose volume the potential had set, and HSE06 was run on the result. A gap lies between a cell's highest filled and lowest empty levels at Γ. The gap without tail states leaves about four orbitals per hundred atoms out of each band. The formation energy is from the elements' crystals, with no correction. The quench is many orders of magnitude faster than any real melt's, and the glass has no hydrogen or pores, so a deposited film may be denser or lighter. This composition may crystallise or unmix when it is really melted. In tests r²SCAN-D3 lowered the potential's resting cells by 20 to 75 meV/atom, so the potential's structures are approximate. No glass with Sb and without Ge was compared with measurements. In such selenides this potential has given Sb four Se at 2.72 Å, where measured Ge–Ga–Sb–Se glasses have three at 2.58 Å, so this network may be its artefact.", "check_against_measurements": "None of these values has been checked against measurements.", "atoms_in_the_cell": {"Sb": 8, "Si": 7, "Te": 64}, "shows_crystalline_order": false, "formation_energy_ev_per_atom": 0.058, "r2scan_gap_ev": 0.336, "r2scan_gap_without_tail_states_ev": 0.76, "hse06_gap_ev": 0.507, "hse06_gap_without_tail_states_ev": 1.031, "relaxation": {"converged": true, "steps": 13, "energy_change_ev": -2.795, "largest_force_left_ev_per_angstrom": 0.04}, "structure_from_the_learned_potential": {"cubic_cell_side_angstrom": 14.119, "positions_angstrom": {"Sb": [[1.577, 3.223, 6.86], [12.4, 9.46, 1.564], [6.528, 7.301, 7.798], [12.451, 4.33, 4.77], [1.793, 6.757, 4.994], [7.827, 4.161, 10.59], [1.67, 11.735, 0.448], [6.801, 6.9, 2.621]], "Si": [[0.031, 8.023, 12.688], [4.7, 2.244, 8.894], [7.432, 14.035, 2.389], [9.11, 5.218, 6.255], [6.593, 13.39, 4.524], [2.358, 10.458, 11.208], [5.103, 9.397, 4.965]], "Te": [[13.628, 1.932, 9.255], [13.964, 1.883, 4.938], [5.339, 1.498, 4.829], [6.489, 9.926, 9.208], [4.58, 11.823, 4.49], [1.554, 10.265, 4.094], [10.457, 3.287, 11.524], [0.077, 5.818, 2.91], [8.025, 13.21, 6.574], [13.794, 1.72, 12.742], [11.369, 3.561, 2.107], [4.228, 8.152, 2.933], [0.982, 8.653, 0.835], [5.461, 6.251, 10.51], [11.011, 0.437, 3.637], [7.217, 2.27, 8.589], [7.349, 2.423, 2.593], [1.056, 12.998, 4.72], [13.012, 9.399, 4.351], [1.872, 3.339, 12.041], [10.536, 12.514, 5.528], [5.787, 13.295, 0.627], [8.851, 9.579, 10.545], [13.179, 5.727, 13.132], [11.178, 13.583, 11.876], [8.798, 10.708, 3.273], [10.017, 6.027, 2.124], [0.482, 11.975, 11.985], [12.098, 8.61, 7.894], [1.969, 4.927, 0.217], [3.675, 4.535, 8.757], [6.568, 2.508, 12.596], [2.612, 0.362, 1.13], [0.024, 5.736, 7.107], [12.028, 9.333, 12.141], [4.207, 3.718, 1.441], [7.265, 7.643, 12.482], [13.803, 12.654, 7.091], [0.081, 1.556, 1.384], [9.345, 6.334, 8.522], [0.434, 10.15, 8.003], [3.87, 8.403, 6.956], [4.057, 10.536, 13.021], [5.84, 5.76, 0.203], [10.652, 6.908, 12.595], [7.786, 11.823, 13.286], [1.722, 8.008, 10.826], [9.696, 13.286, 1.463], [3.078, 11.552, 9.033], [10.165, 2.971, 6.227], [12.128, 4.268, 9.411], [5.414, 12.884, 10.12], [6.693, 5.082, 5.618], [7.562, 8.989, 5.428], [11.527, 0.082, 9.204], [3.859, 1.01, 10.979], [8.394, 13.597, 11.232], [3.23, 4.34, 4.81], [10.401, 10.706, 8.368], [13.001, 12.164, 1.383], [3.667, 0.739, 7.058], [10.5, 6.885, 4.801], [8.852, 2.813, 0.094], [7.852, 9.124, 1.112]]}}, "structure_relaxed_by_dft": {"cubic_cell_side_angstrom": 14.119, "positions_angstrom": {"Sb": [[1.285, 3.08, 6.818], [12.381, 9.278, 1.831], [6.587, 7.584, 8.062], [12.105, 4.232, 4.52], [1.581, 6.589, 4.881], [7.852, 4.389, 10.555], [1.405, 11.33, 0.746], [7.037, 6.985, 2.546]], "Si": [[14.057, 7.726, 12.64], [4.648, 2.467, 8.799], [7.455, 0.117, 2.35], [9.193, 5.464, 6.318], [6.681, 13.489, 4.487], [2.415, 10.2, 11.478], [5.382, 9.405, 4.945]], "Te": [[13.644, 1.742, 9.3], [13.697, 1.607, 5.057], [5.203, 1.465, 4.763], [6.43, 10.482, 9.489], [4.768, 11.84, 4.578], [1.749, 10.378, 4.087], [10.237, 2.807, 11.22], [0.168, 5.671, 2.602], [8.053, 13.57, 6.599], [14.036, 1.589, 12.484], [11.326, 3.641, 1.558], [4.488, 8.147, 2.919], [0.87, 8.359, 0.902], [5.254, 6.18, 10.188], [10.966, 0.423, 3.704], [7.137, 2.386, 8.654], [7.46, 2.645, 2.559], [1.129, 13.101, 4.446], [13.366, 9.2, 4.547], [1.791, 3.527, 11.573], [10.45, 12.652, 5.621], [5.799, 13.462, 0.588], [8.822, 9.916, 10.662], [13.272, 5.391, 12.641], [11.196, 13.286, 12.078], [8.872, 10.812, 3.295], [10.309, 6.279, 1.394], [0.244, 11.379, 12.215], [12.145, 8.674, 8.202], [2.023, 4.737, 0.303], [3.538, 4.732, 8.486], [6.291, 3.187, 12.674], [2.345, 0.006, 1.517], [13.789, 5.55, 6.851], [12.097, 9.291, 12.405], [4.242, 3.698, 1.493], [7.546, 7.438, 12.388], [14.049, 12.717, 7.025], [0.154, 1.615, 1.202], [9.786, 6.426, 8.606], [0.479, 10.252, 8.158], [4.132, 8.576, 6.992], [3.932, 10.075, 13.407], [5.811, 5.878, 0.106], [10.423, 6.587, 12.511], [7.688, 12.16, 13.148], [1.655, 7.861, 10.807], [9.668, 13.35, 1.443], [2.989, 11.773, 9.537], [9.874, 3.1, 5.917], [11.872, 3.946, 9.219], [5.272, 12.716, 10.823], [6.678, 5.578, 6.079], [7.878, 9.039, 5.251], [12.001, 13.476, 9.422], [3.773, 1.477, 10.986], [8.66, 0.079, 11.388], [2.889, 4.08, 4.676], [10.425, 10.791, 8.473], [12.835, 12.007, 1.592], [3.748, 0.785, 7.091], [10.527, 6.757, 4.545], [8.781, 2.939, 0.062], [8.166, 9.138, 1.045]]}}, "run_times": ["a learned potential's quench at 0.5 K/ps in LAMMPS, 4 melts to a run, 4 runs (400 atoms): 4,262 to 5,106 s each on 4 vCPUs (AMD EPYC).", "a learned potential's quench of 6 small cells in LAMMPS (79 atoms): 157 s on 4 vCPUs (AMD EPYC).", "r²SCAN-D3 relaxation, 6 runs (79 atoms): 195 to 708 s each on 16 vCPUs (AMD EPYC, Intel Xeon).", "r²SCAN-D3 single point, 6 runs (79 atoms): 8 to 52 s each on 16 vCPUs (AMD EPYC, Intel Xeon).", "HSE06 single point, 6 runs (79 atoms): 25 to 56 s each on 16 vCPUs (AMD EPYC, Intel Xeon)."]}